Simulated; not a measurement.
{"material": "AlN with Ca on 16.7% of the cation sites and Ti on 16.7% of the cation sites, as a (0001) film at +1% biaxial strain", "series": ["AlN with 8 X on cation sites and 8 Ti on cation sites, in a cell of 48 formula units, as a film at +1% strain: the element X changes", "AlN with n Ca on cation sites and n Ti on cation sites, in a cell of 48 formula units, as a film at +1% strain: the number n changes", "AlN with 8 Ca on cation sites and 8 Ti on cation sites, in a cell of 48 formula units, as a film: the strain changes", "AlN with 8 Ca on cation sites and 8 X on cation sites, in a cell of 48 formula units, as a film at +1% strain: the element X changes"], "method": "Plane-wave PAW DFT in our DFT code, with static nuclei, in a neutral periodic cell of 48 formula units, Al32Ca8Ti8N48. Structures were searched with the learned potential PET-MAD, which also proposed the steps, and relaxed on r²SCAN+rVV10's forces at the k-point (¼, ¼, ¼). Values in r²SCAN, PBEsol and LDA are each relaxed again in that functional, on its own lattice, and HSE06's are single points on the r²SCAN+rVV10 structures. Energies, gaps and charges are taken on four k-points that include Γ, after a search for lower electronic states, which also tries spin in the main method, and in the others if the gap is narrow. A gap is between the last filled and the first empty level there, a defect's included. The smooth cutoff is centred at 570 eV, or 510 eV in HSE06. The film is a bulk cell with no surfaces, whose plane is held at this strain from the same composition's stress-free wurtzite phase (positive is tensile). Its height is free. The cations are in one fixed quasi-random arrangement. Coordinations are Hoppe's effective ones, with their weighted bond lengths. The dopants' and vacancies' sites aren't searched again in the reversed state, so it can differ in energy. Uniform reversal is a climbing elastic band on which the columns of atoms along c are held in step. The atoms are otherwise free. A barrier is its top over the starting state. That top wasn't tested for a second unstable direction, so a lower way may lie beside it. The polarisation is half the charge that a reversal moves along c, by Berry phases. Those phases, and the images' and the reversed state's energies, are at (¼, ¼, ¼). The steepest slope is the field along c at which the band's own path would run downhill throughout. Nothing is relaxed in a field, so it only estimates the intrinsic coercive field. Real films switch by nuclei and moving walls, at lower fields. The free path holds no atoms, and its barrier depends on the cell's size. It was searched with PET-MAD, on which its way between the saddles rests. The other methods have only the saddle that is highest in the main one.", "known_errors": ["The checks against measurements give mean differences, for r²SCAN+rVV10 unless another method is named. Our marks were set beforehand. A value's is in brackets, and changes between compositions or stresses have to be within 50% of their size, with 80% going the right way.", "The polarisation, against the remanent one of AlScN, AlBN, AlYN, AlGdN, GaScN and ZnMgO films: 7% off on 15 values (mark 10%); the changes are 37% off; 6 of 6 go the right way. This met our marks.", "The steepest slope of a uniform reversal's energy against its polarisation, in stress-free cells, against alloy films' coercive fields: 4.0 times as large on 9 values (mark 50%). This missed our marks. In clamped AlScN it's 6 times. Films switch by nuclei and moving walls.", "That slope's relative changes, against those of coercive fields: the changes are 39% off; 12 of 14 go the right way. This met our marks.", "Barriers have no measured values. Other dopants weren't checked, nor the effects of vacancies.", "VASP's r²SCAN+rVV10 differs by 1% on 6 barriers (of 228 meV per formula unit on average).", "In undoped crystals, on 24 barriers (of 409 meV per formula unit on average), the differences from the RPA are 3% for r²SCAN+rVV10, 4% for r²SCAN, 8% for PBEsol, 4% for LDA and 2% for HSE06.", "The free path is searched twice, the second time harder, and the lower sound one is kept. ", "Our DFT code warns that the Berry phases' mesh is coarse, but 2×2×4 k-points changed 7 polarisations by 0.2% at most.", "Another quasi-random arrangement of the dopants changed 12 uniform barriers by 4% on average, and 19 meV per formula unit at most."], "starting_state": {"r²SCAN+rVV10": {"a_A": 3.282, "c_A": 5.049, "c_over_a": 1.538, "mean_u": 0.3918, "least_and_most_buckling_of_a_column_A": [0.14, 0.7], "volume_per_cation_site_A3": 23.55, "by_element": {"Al": {"coordination": 3.9, "bond_A": 1.91, "bader_charge_e": 2.49}, "Ca": {"coordination": 4.1, "bond_A": 2.285, "bader_charge_e": 1.44}, "Ti": {"coordination": 3.8, "bond_A": 1.93, "bader_charge_e": 2.02}, "N": {"coordination": 3.5, "bond_A": 1.925, "bader_charge_e": -2.23}}, "mean_stress_in_the_plane_GPa": 3.0}, "gap_eV": {"r²SCAN+rVV10": 1.61, "HSE06": 2.49}}, "uniform_reversal": {"by the layered hexagonal structure": {"motion": "Each buckled layer flattens, and buckles the other way.", "barrier_meV_per_formula_unit": {"r²SCAN+rVV10": 271.3, "r²SCAN": 281.2, "PBEsol": 228.5, "LDA": 222.6, "HSE06": 274.5}, "polarisation_uC_per_cm2": {"r²SCAN+rVV10": 113.7, "r²SCAN": 113.9, "PBEsol": 112.2, "LDA": 113.2}, "steepest_slope_as_a_field_there_and_back_MV_per_cm": {"r²SCAN+rVV10": [26.9, 25.2], "r²SCAN": [27.6, 25.8], "PBEsol": [23.2, 21.7], "LDA": [23.5, 21.9]}, "reversed_state's_energy_meV_per_formula_unit": {"r²SCAN+rVV10": -5.2, "r²SCAN": -4.2, "PBEsol": -5.0, "LDA": -6.1}, "r²SCAN+rVV10": {"anions'_mean_travel_against_the_cations_A": 1.085, "effective_charge_of_an_anion_over_that_travel_e": -3.08, "images": {"charge_switched_uC_per_cm2": [0.0, 5.2, 14.3, 29.0, 50.7, 78.5, 109.9, 143.0, 172.7, 195.4, 211.0, 221.1, 227.4], "energy_meV_per_formula_unit": [0.0, 9.9, 43.2, 100.7, 174.7, 242.5, 270.9, 240.6, 170.6, 97.9, 40.9, 5.9, -5.2], "largest_force_left_eV_per_A": 0.03}}, "top": {"r²SCAN+rVV10": {"a_A": 3.282, "c_A": 4.5, "c_over_a": 1.371, "mean_u": 0.4967, "least_and_most_buckling_of_a_column_A": [-0.01, 0.05], "volume_per_cation_site_A3": 20.99, "by_element": {"Al": {"coordination": 3.6, "bond_A": 1.873, "bader_charge_e": 2.51}, "Ca": {"coordination": 4.7, "bond_A": 2.2, "bader_charge_e": 1.38}, "Ti": {"coordination": 3.9, "bond_A": 1.924, "bader_charge_e": 2.03}, "N": {"coordination": 3.5, "bond_A": 1.901, "bader_charge_e": -2.24}}, "mean_stress_in_the_plane_GPa": -19.9}, "gap_eV": {"r²SCAN+rVV10": 0.73, "HSE06": 1.5}}}}, "lowest_free_path_found": {"search": "PET-MAD relaxed 10 paths, towards 1 reversed state. The one that was kept, by its r²SCAN+rVV10 top, began as the route by the layered hexagonal structure, taken by single columns. It has 18 high summits in PET-MAD, of which r²SCAN+rVV10 refined 1.", "barrier_meV_per_formula_unit": {"r²SCAN+rVV10": 47.8, "r²SCAN": 46.0, "PBEsol": 45.4, "LDA": 46.6, "HSE06": 44.8}, "r²SCAN+rVV10": {"barrier_eV_per_cell": 2.29, "barrier_over_the_lowest_uniform_one": 0.18, "columns_at_the_top": {"under a fifth of the way": 9, "on their way": 1, "over four fifths of the way": 14}}, "top": {"r²SCAN+rVV10": {"a_A": 3.282, "c_A": 5.068, "c_over_a": 1.544, "mean_u": 0.5271, "least_and_most_buckling_of_a_column_A": [-0.68, 0.71], "volume_per_cation_site_A3": 23.65, "by_element": {"Al": {"coordination": 3.9, "bond_A": 1.903, "bader_charge_e": 2.49}, "Ca": {"coordination": 4.3, "bond_A": 2.305, "bader_charge_e": 1.45}, "Ti": {"coordination": 3.9, "bond_A": 1.929, "bader_charge_e": 2.02}, "N": {"coordination": 3.5, "bond_A": 1.919, "bader_charge_e": -2.24}}, "mean_stress_in_the_plane_GPa": 1.6}, "gap_eV": {"r²SCAN+rVV10": 1.79, "HSE06": 2.68}}}, "changes": {"from": "AlN with Ca on 16.7% of the cation sites and Ti on 16.7% of the cation sites, as a (0001) film at 0% biaxial strain", "the barrier to uniform reversal by the layered hexagonal structure, in meV per formula unit": {"r²SCAN+rVV10": -63.4, "r²SCAN": -62.5, "PBEsol": -61.1, "LDA": -63.3, "HSE06": -62.5, "methods_agree_on_the_sign": "yes"}, "the barrier on the lowest free path found, in meV per formula unit": {"r²SCAN+rVV10": -4.2, "r²SCAN": -3.9, "PBEsol": -4.5, "LDA": -4.7, "HSE06": -3.9, "methods_agree_on_the_sign": "yes"}, "the polarisation that reverses by the layered hexagonal structure, in μC/cm²": {"r²SCAN+rVV10": -5.1, "r²SCAN": -4.9, "PBEsol": -5.5, "LDA": -5.8, "methods_agree_on_the_sign": "yes"}}, "r²SCAN+rVV10_structure_at_the_top_by_the_layered_hexagonal_structure": {"cell_A": [[9.847, 0.0, 0.0], [0.0, 11.37, 0.0], [0.0, 0.0, 9.001]], "fractional_positions": {"Al": "0.0064 0.0147 0.9774; 0.1654 0.2536 0.9787; 0.0013 0.1630 0.2316; 0.9953 0.0041 0.4681; 0.1631 0.2523 0.4672; 0.9986 0.1704 0.7139; 0.1550 0.4195 0.7141; 0.9854 0.6734 0.2326; 0.1655 0.9197 0.2234; 0.9909 0.5008 0.4734; 0.9828 0.6652 0.7118; 0.1573 0.9124 0.7245; 0.3331 0.1625 0.2307; 0.5008 0.4105 0.2319; 0.4980 0.2504 0.4836; 0.3296 0.5052 0.9600; 0.5083 0.7303 0.9604; 0.5137 0.9126 0.2266; 0.5192 0.7436 0.4890; 0.5209 0.9044 0.7257; 0.8418 0.2488 0.9689; 0.6640 0.1705 0.2411; 0.6761 0.9993 0.4716; 0.8341 0.2461 0.4772; 0.6706 0.1654 0.7104; 0.8407 0.4089 0.7176; 0.6665 0.4847 0.9654; 0.8349 0.9282 0.2131; 0.6729 0.4950 0.4845; 0.8245 0.7600 0.4781; 0.6860 0.6594 0.7261; 0.8421 0.9265 0.7292", "Ca": "0.1691 0.4199 0.2230; 0.3458 0.9877 0.9731; 0.3453 0.9902 0.4757; 0.3182 0.1481 0.7200; 0.5005 0.4206 0.7229; 0.3297 0.6971 0.7233; 0.6616 0.0180 0.9736; 0.8182 0.7633 0.9692", "Ti": "0.9977 0.4990 0.9685; 0.1567 0.7503 0.9789; 0.1522 0.7511 0.4699; 0.4967 0.2561 0.9691; 0.3406 0.6715 0.2265; 0.3290 0.5041 0.4886; 0.8300 0.4091 0.2272; 0.6693 0.6589 0.2246", "N": "0.0020 0.0020 0.2263; 0.1637 0.2333 0.2253; 0.9978 0.1676 0.4701; 0.1556 0.4232 0.4757; 0.0101 0.0094 0.7154; 0.1436 0.2641 0.7164; 0.0040 0.1749 0.9723; 0.1681 0.4212 0.9627; 0.9746 0.5139 0.2150; 0.1552 0.7481 0.2249; 0.9837 0.6630 0.4649; 0.1427 0.9069 0.4603; 0.9929 0.5030 0.7222; 0.1258 0.7574 0.7195; 0.0030 0.6585 0.9755; 0.1447 0.9086 0.9844; 0.3385 0.9908 0.2246; 0.4991 0.2496 0.2249; 0.3312 0.1859 0.4605; 0.5034 0.4183 0.4672; 0.3380 0.9419 0.7230; 0.5108 0.2358 0.7285; 0.3287 0.1815 0.9878; 0.4911 0.4245 0.9841; 0.3587 0.5142 0.2357; 0.5094 0.7448 0.2304; 0.3363 0.6785 0.4643; 0.5358 0.8974 0.4592; 0.3084 0.5068 0.7047; 0.5374 0.7443 0.7171; 0.3325 0.6670 0.9860; 0.5236 0.8802 0.9885; 0.6719 0.0082 0.2359; 0.8365 0.2431 0.2282; 0.6665 0.1704 0.4686; 0.8357 0.4107 0.4680; 0.6729 0.0032 0.7063; 0.8334 0.2479 0.7154; 0.6710 0.2042 0.9806; 0.8342 0.4110 0.9743; 0.6658 0.4858 0.2284; 0.8275 0.7615 0.2305; 0.6753 0.6549 0.4589; 0.8396 0.9212 0.4759; 0.6959 0.5029 0.7183; 0.8314 0.7564 0.7052; 0.6540 0.6385 0.9878; 0.8525 0.9424 0.9629"}}, "run_times": ["one route's r²SCAN+rVV10 relaxations and elastic bands in our DFT code, with starts and steps from PET-MAD (96 atoms): 823 s on 8 vCPUs (AMD EPYC 9755).", "a search for paths with PET-MAD, and its r²SCAN+rVV10 saddles in our DFT code, 2 runs (96 atoms): 3,302 to 6,790 s each on 16 vCPUs (AMD EPYC 9755, Intel Xeon Platinum 8124M).", "r²SCAN+rVV10 single points in our DFT code, with a search for lower electronic states and Bader charges (96 atoms): 708 s on 8 vCPUs (AMD EPYC 9755).", "the phases, bands and saddle relaxed again in r²SCAN, in our DFT code, with steps from PET-MAD (96 atoms): 432 s on 8 vCPUs (AMD EPYC 9755).", "r²SCAN single points in our DFT code, with a search for lower electronic states (96 atoms): 252 s on 8 vCPUs (AMD EPYC 9755).", "the phases, bands and saddle relaxed again in PBEsol, in our DFT code, with steps from PET-MAD (96 atoms): 348 s on 8 vCPUs (AMD EPYC 9755).", "PBEsol single points in our DFT code, with a search for lower electronic states (96 atoms): 258 s on 8 vCPUs (AMD EPYC 9755).", "the phases, bands and saddle relaxed again in LDA, in our DFT code, with steps from PET-MAD (96 atoms): 434 s on 8 vCPUs (AMD EPYC 9755).", "LDA single points in our DFT code, with a search for lower electronic states (96 atoms): 290 s on 8 vCPUs (AMD EPYC 9755).", "HSE06 single points in our DFT code, with a search for lower electronic states (96 atoms): 56 s on one H100.", "r²SCAN+rVV10 single points in our DFT code, with a search for lower electronic states and Berry phases (96 atoms): 541 s on 8 vCPUs (AMD EPYC 9755).", "r²SCAN single points in our DFT code, with a search for lower electronic states and Berry phases (96 atoms): 422 s on 8 vCPUs (AMD EPYC 9755).", "PBEsol single points in our DFT code, with a search for lower electronic states and Berry phases (96 atoms): 126 s on 8 vCPUs (AMD EPYC 9755).", "LDA single points in our DFT code, with a search for lower electronic states and Berry phases (96 atoms): 129 s on 8 vCPUs (AMD EPYC 9755)."]}